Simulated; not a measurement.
{"formula": "NbPt3", "space_group": "P2_1/m", "property": "relaxed structure and ground state", "method": {"name": "LAK", "program": "VASP 6.6.1", "in_general": "The crystal is relaxed with density functional theory in VASP, a plane-wave PAW code, using LAK, a meta-GGA functional, with spin. DFT starts from a learned potential's guess (PET-MAD or PET-OMat) where that lies near the starting structure, and from the starting structure too where the guess goes far. A few collinear magnetic orders are tried wherever a moment survives, and the relaxation keeps the starting symmetry unless such an order lowers it. All this is at 0 K, for perfectly ordered crystals, without zero-point energy, spin–orbit coupling, a Hubbard U or long-range dispersion forces. VASP gives the energies, forces and stresses, and our own optimiser moves the atoms and the cell, with the stress corrected for the finite cutoff."}, "structure": {"cell": {"a": 4.956, "b": 5.639, "c": 9.458, "beta": 100.63}, "sites": [["Nb", "2e", 0.1209, 0.25, 0.378], ["Nb", "2e", 0.2852, 0.25, 0.8718], ["Pt", "2e", 0.7085, 0.25, 0.1286], ["Pt", "2e", 0.8946, 0.25, 0.625], ["Pt", "4f", 0.2095, 0.0016, 0.1222], ["Pt", "4f", 0.3799, 0.5012, 0.6256]], "relaxed_in": "LAK", "starting_structure": "a calculated one from the Materials Project", "before_relaxation": {"space_group": "P2_1/m", "cell": {"a": 4.908, "b": 5.582, "c": 9.37, "beta": 100.65}, "sites": [["Nb", "2e", 0.1201, 0.25, 0.3779], ["Nb", "2e", 0.2867, 0.25, 0.8724], ["Pt", "2e", 0.7069, 0.25, 0.1278], ["Pt", "2e", 0.8907, 0.25, 0.6246], ["Pt", "4f", 0.2083, 0.0016, 0.1228], ["Pt", "4f", 0.3809, 0.5009, 0.6259]]}}, "values": {"volume_Å3_per_atom": 16.24, "density_g_per_cm3": 17.34, "formation_energy_eV_per_atom": -0.69, "band_gap_eV": 0.0, "magnetic_order": "none"}, "notes_on_the_results": {"notes": ["Relaxed NbPt₃: space group P2_1/m, 16 atoms in the primitive cell, 16.24 Å³ per atom, 17.34 g/cm³", "Neighbours: Nb1 has 12 Pt at 2.77 to 2.90 Å [anticuboctahedron]. Nb2 has 12 Pt at 2.74 to 2.90 Å [cuboctahedron]. Pt1 has 8 Pt (2 at 2.82, 2 at 2.83 and 4 at 2.86 Å) and 4 Nb (3 at 2.82 and 1 at 2.90 Å) [cuboctahedron]. Pt2 has 4 Nb (1 at 2.74, 1 at 2.77 and 2 at 2.82 Å) and 8 Pt at 2.79 to 2.92 Å [anticuboctahedron]. Pt3 has 8 Pt at 2.80 to 2.91 Å and 4 Nb (2 at 2.84, 1 at 2.87 and 1 at 2.90 Å) [cuboctahedron]. Pt4 has 8 Pt at 2.79 to 2.92 Å and 4 Nb (1 at 2.83, 1 at 2.84 and 2 at 2.85 Å) [anticuboctahedron]. The shortest Nb–Nb distance is 3.97 Å.", "Formation energy: −0.690 eV per atom, from bcc Nb (space group Im-3m) and fcc Pt (space group Fm-3m, ferromagnetic in LAK, unlike the real metal).", "Magnetism: no moments. No lower state came from starting with parallel spins.", "Band gap (LAK): none, so it is a metal. The density of states at the Fermi level, averaged over about 0.1 eV, is 0.38 per eV per atom."]}, "run_times": {"this_calculation": ["VASP, LAK single point (16 atoms, 24 k-points, spin-polarised, light settings): 6.5 min on 4 vCPUs (AMD EPYC).", "VASP, LAK single point, 3 runs (16 atoms): from 4.2 min (108 k-points, light settings) to 18 min (192 k-points) on 16 vCPUs, summing to 30 min.", "The learned potential PET-OMat, finite-difference Hessian to precondition DFT's relaxation (16 atoms): 10 s on 4 vCPUs (AMD EPYC).", "VASP, LAK relaxation (16 atoms, 90 k-points, 4 steps): 23 min on 16 vCPUs (AMD EPYC).", "VASP, LAK single point with band energies (16 atoms, 192 k-points, bands at 168 k-points): 17 min on 32 vCPUs (Intel Xeon).", "Together these used 24 vCPU-hours."]}}